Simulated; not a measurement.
{"formula": "LaIr4Ga", "space_group": "P6/mmm", "property": "Mössbauer parameters", "of": {"nucleus": "193Ir"}, "method": {"name": "r²SCAN", "program": "dft", "known_error": "These runs use's own PAW data, which differ from the ground state's."}, "notes": ["Spin–orbit coupling is left out, which can move the gradients at and beside Ir. In our tests it moved some heavy elements' by next to nothing, and Bi's in Bi₂Se₃ by over half."], "values": {"sites": {"Ir1": {"isomer_shift_mm_per_s": 0.89, "quadrupole_splitting_mm_per_s": -3.08, "Vzz_1e21_V_per_m2": -20.0, "asymmetry": 0, "Vzz_axis": "along c"}, "Ir2": {"isomer_shift_mm_per_s": 0.49, "quadrupole_splitting_mm_per_s": -2.63, "Vzz_1e21_V_per_m2": -17.0, "asymmetry": 0.12, "Vzz_axis": "at right angles to c"}}, "mean_isomer_shift_mm_per_s": 0.59}, "structure": {"cell": {"a": 5.472, "c": 8.195}, "sites": [["La", "1a", 0, 0, 0], ["La", "1b", 0, 0, 0.5], ["Ir", "2c", "1/3", "2/3", 0], ["Ir", "6i", 0.5, 0, 0.254], ["Ga", "2d", "1/3", "2/3", 0.5]], "relaxed_in": "r²SCAN", "starting_structure": "a guess, made by putting other elements into another crystal's structure, and relaxing or resizing it with learned potentials"}, "ground_state": {"method": "r²SCAN", "program": "dft", "energy_above_hull_meV_per_atom": 4, "magnetic_order": "none"}, "notes_on_the_results": {"notes": ["The parameters are for atoms at rest. Velocities are for the γ ray of 73 keV. The splitting has the sign of eQVzz, for the ground level's tabulated quadrupole moment Q of +751 mb (Stone, IAEA, INDC(NDS)-0833, 2021). A site's number counts its element's sites in the structure's order.", "By Löwdin's projections in the DFT code, Ir1's d orbitals hold 7.89 electrons, and dxy + dx²−y² − (dxz + dyz)/2 − dz² is +0.36, with z along the axis of Vzz; Ir2's d orbitals hold 7.97 electrons, and dxy + dx²−y² − (dxz + dyz)/2 − dz² is +0.21, with z along the axis of Vzz. These counts move charge from anions to cations, so they compare only between sites with like neighbours, and to about 0.03 electron. A positive imbalance makes Vzz more positive, but uneven p orbitals, which aren't counted, often outweigh it.", "The isomer shift is against Ir metal, from the density at the nucleus by a straight line that is fitted to the measured shifts of 7 sites. So few sites make the known error itself unsure, and five of them are complex ions, which we calculated in salts of our own choice.", "The remaining notes are on the crystal's structure and ground state.", "Spin–orbit coupling takes the ground state's density of states at the Fermi level from 0.60 to 0.72 per eV per atom."]}, "run_times": {"this_property": ["r²SCAN single point with electric field gradients (12 atoms, 1,152 k-points): 42 s on 4 vCPUs (Intel Xeon).", "r²SCAN single point with electric field gradients on a coarser k-mesh as a check (12 atoms, 486 k-points): 30 s on 4 vCPUs (Intel Xeon).", "r²SCAN single point (12 atoms, 486 k-points): 31 s on 4 vCPUs (AMD EPYC).", "Together these used 6.9 vCPU-minutes."]}}